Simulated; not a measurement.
{"formula": "Bi4SnTe7", "space_group": "P-3m1", "property": "spin–orbit splittings at the band edges", "method": {"name": "r²SCAN with spin–orbit coupling", "program": "dft", "known_error": "In our tests on 11 semiconductors with no atom heavier than tellurium, r²SCAN's split-off energies were typically 5% under the measured ones (in Carrier and Wei, arXiv:cond-mat/0403409), while its gaps are usually too narrow, and its spin splittings have had only one test against measurement (Sakano et al., arXiv:1205.3005)."}, "notes": ["The bands, and so the gap, were made self-consistent with spin–orbit coupling, with no atom moved.", "The remaining notes are on the crystal's structure and ground state.", "Without spin–orbit coupling, the gap in r²SCAN+rVV10 of a compound of Pb, Bi or Po can be far wider than the real one, as it is in PbTe and Bi₂Te₃.", "With spin–orbit coupling a gap in r²SCAN+rVV10 is usually too narrow, so it needn't be nearer the real one than the gap without."], "values": {"r²SCAN_gap_without_the_coupling_eV": 0.68, "r²SCAN_gap_with_the_coupling_eV": 0.0}, "structure": {"cell": {"a": 4.407, "c": 24.574}, "sites": [["Bi", "2d", "1/3", "2/3", 0.159], ["Bi", "2d", "1/3", "2/3", 0.4172], ["Sn", "1a", 0, 0, 0], ["Te", "1b", 0, 0, 0.5], ["Te", "2c", 0, 0, 0.2281], ["Te", "2d", "1/3", "2/3", 0.6523], ["Te", "2d", "1/3", "2/3", 0.9246]], "relaxed_in": "r²SCAN+rVV10", "starting_structure": "a calculated one from the Materials Project"}, "ground_state": {"method": "r²SCAN+rVV10", "program": "dft", "energy_above_hull_meV_per_atom": 1, "magnetic_order": "none"}, "notes_on_the_results": {"notes": ["With the coupling any gap is under 0.05 eV in this functional, so there are no band edges to tell of."]}, "run_times": {"this_property": ["r²SCAN single point, 2 runs (12 atoms): 9 s (25 k-points) and 14 s (144 k-points) on 4 vCPUs (AMD EPYC).", "r²SCAN single point with band energies (12 atoms, 98 k-points, bands at 39 k-points): 11 s on 16 vCPUs (AMD EPYC).", "r²SCAN single point with band energies (12 atoms, 98 k-points, bands at 3 k-points): 14 s on 4 vCPUs (AMD EPYC).", "r²SCAN+SOC single point with band energies (12 atoms, 36 k-points, with a search for the band edges over many further k-points): 6.6 min on 16 vCPUs (AMD EPYC).", "Together these used 1.8 vCPU-hours."]}}